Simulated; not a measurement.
{"material": "Hf0.5Zr0.5O2 with Gd on 12.5% of the cation sites and compensating vacancies on 3.12% of the O sites, as a (001) film at -2% biaxial strain", "series": ["Hf0.5Zr0.5O2 with 2n Gd on cation sites and n anion vacancies, in a cell of 32 formula units, as a (001) film at -2% strain: the number n changes", "Hf0.5Zr0.5O2 with 4 X on cation sites and 2 anion vacancies, in a cell of 32 formula units, as a (001) film at -2% strain: the element X changes", "Hf0.5Zr0.5O2 with 4 Gd on cation sites and 2 anion vacancies, in a cell of 32 formula units, as a (001) film: the strain changes", "Fluorite oxides with 4 Gd on cation sites and 2 anion vacancies, in a cell of 32 formula units, as a (001) film at -2% strain: the host changes"], "method": "Plane-wave PAW DFT in our DFT code, with static nuclei, in a neutral periodic cell of 32 formula units, Hf14Zr14Gd4O62. Structures were searched with the learned potential PET-MAD, which also proposed the steps, and relaxed on r²SCAN+rVV10's forces at the k-point (¼, ¼, ¼). Values in r²SCAN, PBEsol and LDA are each relaxed again in that functional, on its own lattice, and HSE06's are single points on the r²SCAN+rVV10 structures. Energies, gaps and charges are taken on four k-points that include Γ, after a search for lower electronic states, which also tries spin in the main method, and in the others if the gap is narrow. A gap is between the last filled and the first empty level there, a defect's included. The smooth cutoff is centred at 570 eV, or 510 eV in HSE06. The film is a bulk cell with no surfaces, whose plane is held at this strain from the same composition's stress-free polar phase (positive is tensile). It can stretch and shear out of that plane. The polar phase's long axis is a, its polar and spacer layers alternate along b, and its polar axis is c. Space groups are those of the pure oxides. Each phase was tested for a plateau by relaxing its atoms further, towards 0.001 eV/Å, and then its cell if they moved, and any fall of over 0.5 meV per formula unit was kept. The cations are in one fixed quasi-random arrangement. The 4f shell of Gd is held in the core. Coordinations are Hoppe's effective ones, with their weighted bond lengths. PET-MAD tried each compensating vacancy or guest anion on each site in turn, separately in each stress-free phase. With several such vacancies that reaches only a few of their arrangements, so a phase's lowest one may lie several to tens of meV per formula unit under the one that is given. The search for the tetragonal phase leans against forms in which Hf and Zr lose their eighth bond, and of two searches for a sevenfold phase, one that keeps it whole is preferred to one that half collapses. Each rival phase is clamped to the same plane, in the lowest of the orientations that fit it best. The polar phase has the film's named orientation, and is listed again in its own lowest one, which is the fair match for its rivals. Lattices are in the first one's axes. The orientations that are tried follow the pure phase's shape and symmetry, so with dopants or vacancies an untried one can lie lower. The other methods keep the main one's orientations, which needn't be their lowest, as the functionals differ in how far they favour a denser one. A phase that wasn't found may last in an orientation that fits less well. Two cells' levels are lined up by the mean electrostatic potential at their O atoms. There is no vibrational, surface or interface energy.", "known_errors": ["The checks against measurements give mean differences, for r²SCAN+rVV10 unless another method is named. Our marks were set beforehand. A value's is in brackets, and changes between compositions or stresses have to be within 50% of their size, with 80% going the right way.", "The polar phase's lattice constants, against measured ones of HfO2 with Ce, Y or Zr and of ZrO2: 0.6% off on 16 values (mark 1%). This met our marks.", "The HSE06 gap, against a film of Hf0.5Zr0.5O2: 6% too high on 1 value (mark 10%). This met our marks.", "The tetragonal phase's energy over the monoclinic's at 0 K, against the heats of that change in hot HfO2 and ZrO2: 28% too high on 2 values (mark 30%); the change is 98% off. This missed our marks.", "Whether the dopants with which one lab found a high remanent polarisation (Y, La, Sr, Ba, Nd, Sm and Er) favour polar over monoclinic HfO2, at 6.25%, more than those with a low one (Al, Ga, In, Mg, Co and Ni): 42 of 42 pairs go the right way. This met our marks. The order within either group wasn't tested.", "Which way HfO2's phases move with more Y, Sr, Ba, Mg or Ce, against experiment: 5 of 6 go the right way. This met our marks. The wrong one is Mg's.", "Other dopants weren't checked, nor the effects of vacancies or strain.", "VASP's r²SCAN+rVV10 differs by 6% on 23 energies (of 36 meV per formula unit on average).", "In undoped crystals, on 33 energies (of 47 meV per formula unit on average), the differences from the RPA are 6% for r²SCAN+rVV10, 33% for r²SCAN, 13% for PBEsol, 35% for LDA and 50% for HSE06.", "A doped cell's stress-free phases are searched twice, the second time harder. So a lower form may remain.", "Another quasi-random arrangement of the dopants changed 84 energies between phases by 24% on average, and 28 meV per formula unit at most."], "doubts": ["Some of these results are doubtful; see the notes after them."], "energy_over_the_polar_phase_meV_per_formula_unit": {"monoclinic (P2₁/c)": {"r²SCAN+rVV10": 2.9, "r²SCAN": -11.3, "PBEsol": -9.4, "LDA": 5.8, "HSE06": -17.7, "methods_agree_on_the_sign": "no"}, "antipolar orthorhombic (Pbca)": {"r²SCAN+rVV10": -32.3, "r²SCAN": -29.0, "PBEsol": -28.9, "LDA": -30.2, "HSE06": -31.7, "methods_agree_on_the_sign": "yes"}, "tetragonal (P4₂/nmc)": {"r²SCAN+rVV10": -35.1, "r²SCAN": -27.9, "PBEsol": -33.8, "LDA": -51.0, "HSE06": -31.9, "methods_agree_on_the_sign": "yes"}, "best-oriented polar": {"r²SCAN+rVV10": -24.4, "r²SCAN": -23.5, "PBEsol": -23.0, "LDA": -24.0, "HSE06": -27.3, "methods_agree_on_the_sign": "yes"}}, "lowest_of_these": {"r²SCAN+rVV10": "tetragonal", "r²SCAN": "antipolar or tetragonal (within 2 meV)", "PBEsol": "tetragonal", "LDA": "tetragonal", "HSE06": "tetragonal or antipolar (within 2 meV)"}, "changes": {"from": "Hf0.5Zr0.5O2 with Gd on 12.5% of the cation sites and compensating vacancies on 3.12% of the O sites, as a (001) film at 0% biaxial strain", "the monoclinic (P2₁/c) phase's energy over that of the polar phase in the film's named orientation, in meV per formula unit": {"r²SCAN+rVV10": 8.4, "r²SCAN": 7.2, "PBEsol": 10.2, "LDA": 12.6, "HSE06": 8.3, "methods_agree_on_the_sign": "yes"}, "the antipolar orthorhombic (Pbca) phase's energy over that of the polar phase in the film's named orientation, in meV per formula unit": {"r²SCAN+rVV10": -31.4, "r²SCAN": -30.0, "PBEsol": -29.6, "LDA": -31.2, "HSE06": -33.5, "methods_agree_on_the_sign": "yes"}, "the tetragonal (P4₂/nmc) phase's energy over that of the polar phase in the film's named orientation, in meV per formula unit": {"r²SCAN+rVV10": -27.8, "r²SCAN": -28.1, "PBEsol": -27.6, "LDA": -29.7, "HSE06": -29.5, "methods_agree_on_the_sign": "yes", "note": "In the other case the tetragonal cell has lost many of its eighth bonds."}, "the best-oriented polar phase's energy over that of the polar phase in the film's named orientation, in meV per formula unit": {"r²SCAN+rVV10": -24.4, "r²SCAN": -23.5, "PBEsol": -23.0, "LDA": -24.0, "HSE06": -27.3, "methods_agree_on_the_sign": "yes"}, "the polar phase's gap, in eV": {"r²SCAN+rVV10": 0.05, "r²SCAN": 0.06, "PBEsol": 0.05, "LDA": 0.04, "HSE06": 0.07, "methods_agree_on_the_sign": "yes"}, "the polar phase's last filled and first empty levels, in eV": {"HSE06": [0.04, 0.11]}}, "phases": {"polar orthorhombic (Pca2₁)": {"search": "PET-MAD relaxed 17 starts, of which 17 kept this phase, and r²SCAN+rVV10 refined 1.", "r²SCAN+rVV10": {"a_b_c_A": [5.162, 4.985, 5.21], "angles_deg": [89.4, 89.8, 90.0], "volume_per_cation_site_A3": 33.51, "by_element": {"Gd": {"coordination": 6.8, "bond_A": 2.304, "bader_charge_e": 2.2}, "Hf": {"coordination": 6.5, "bond_A": 2.108, "bader_charge_e": 2.71}, "Zr": {"coordination": 6.6, "bond_A": 2.13, "bader_charge_e": 2.68}, "O": {"coordination": 3.4, "bond_A": 2.132, "bader_charge_e": -1.36}}, "mean_anion_shifts_from_fluorite_A": {"tetragonal_along_a": 0.293, "polar_along_c": 0.244, "antipolar_along_c": 0.238}, "mean_stress_in_the_plane_GPa": -9.0, "rms_shift_from_the_pure_phase_A": 0.21}, "r²SCAN": {"a_b_c_A": [5.179, 4.996, 5.221], "angles_deg": [89.3, 89.8, 90.0]}, "PBEsol": {"a_b_c_A": [5.152, 4.979, 5.201], "angles_deg": [89.3, 89.8, 90.0]}, "LDA": {"a_b_c_A": [5.102, 4.943, 5.163], "angles_deg": [89.4, 89.8, 90.0]}, "gap_eV": {"r²SCAN+rVV10": 4.21, "r²SCAN": 4.26, "PBEsol": 3.78, "LDA": 3.76, "HSE06": 5.36}, "lowest_sites_found": [{"what": "anion vacancy", "bonded_sites": ["Gd", "Hf", "Zr"], "nearest_dopant_A": 2.0, "nearest_vacancy_A": 5.8}, {"what": "anion vacancy", "bonded_sites": ["Hf", "Hf", "Zr"], "nearest_dopant_A": 3.5, "nearest_vacancy_A": 5.8}]}, "monoclinic (P2₁/c)": {"search": "PET-MAD relaxed 20 starts, of which 19 kept this phase, and r²SCAN+rVV10 refined 4.", "r²SCAN+rVV10": {"a_b_c_A": [5.162, 4.985, 5.402], "angles_deg": [97.5, 90.3, 90.0], "volume_per_cation_site_A3": 34.45, "by_element": {"Gd": {"coordination": 6.6, "bond_A": 2.292, "bader_charge_e": 2.19}, "Hf": {"coordination": 6.4, "bond_A": 2.101, "bader_charge_e": 2.7}, "Zr": {"coordination": 6.5, "bond_A": 2.118, "bader_charge_e": 2.67}, "O": {"coordination": 3.3, "bond_A": 2.122, "bader_charge_e": -1.35}}, "mean_stress_in_the_plane_GPa": -9.3}, "r²SCAN": {"a_b_c_A": [5.179, 4.996, 5.425], "angles_deg": [97.6, 90.3, 90.0]}, "PBEsol": {"a_b_c_A": [5.152, 4.979, 5.404], "angles_deg": [97.9, 90.3, 90.0]}, "LDA": {"a_b_c_A": [5.102, 4.943, 5.358], "angles_deg": [97.9, 90.3, 90.0]}, "gap_eV": {"r²SCAN+rVV10": 4.15, "r²SCAN": 4.19, "PBEsol": 3.67, "LDA": 3.64, "HSE06": 5.26}, "last_filled_and_first_empty_levels'_shifts_from_the_polar_phase_eV": {"HSE06": [-0.09, -0.19]}, "lowest_sites_found": [{"what": "anion vacancy", "bonded_sites": ["Gd", "Hf", "Zr"], "nearest_dopant_A": 2.0, "nearest_vacancy_A": 5.4}, {"what": "anion vacancy", "bonded_sites": ["Hf", "Hf", "Zr"], "nearest_dopant_A": 3.5, "nearest_vacancy_A": 5.4}]}, "antipolar orthorhombic (Pbca)": {"search": "PET-MAD relaxed 18 starts, of which 18 kept this phase, and r²SCAN+rVV10 refined 1.", "r²SCAN+rVV10": {"a_b_c_A": [5.162, 4.985, 5.298], "angles_deg": [90.7, 90.5, 90.0], "volume_per_cation_site_A3": 34.08, "by_element": {"Gd": {"coordination": 6.7, "bond_A": 2.313, "bader_charge_e": 2.2}, "Hf": {"coordination": 6.6, "bond_A": 2.122, "bader_charge_e": 2.72}, "Zr": {"coordination": 6.6, "bond_A": 2.139, "bader_charge_e": 2.68}, "O": {"coordination": 3.3, "bond_A": 2.142, "bader_charge_e": -1.36}}, "mean_stress_in_the_plane_GPa": -1.9}, "r²SCAN": {"a_b_c_A": [5.179, 4.996, 5.308], "angles_deg": [90.7, 90.5, 90.0]}, "PBEsol": {"a_b_c_A": [5.152, 4.979, 5.289], "angles_deg": [90.7, 90.4, 90.0]}, "LDA": {"a_b_c_A": [5.102, 4.943, 5.248], "angles_deg": [90.6, 90.4, 90.0]}, "gap_eV": {"r²SCAN+rVV10": 4.22, "r²SCAN": 4.27, "PBEsol": 3.76, "LDA": 3.73, "HSE06": 5.34}, "last_filled_and_first_empty_levels'_shifts_from_the_polar_phase_eV": {"HSE06": [-0.13, -0.15]}, "lowest_sites_found": [{"what": "anion vacancy", "bonded_sites": ["Gd", "Hf", "Zr"], "nearest_dopant_A": 2.0, "nearest_vacancy_A": 5.2}, {"what": "anion vacancy", "bonded_sites": ["Hf", "Hf", "Zr"], "nearest_dopant_A": 3.5, "nearest_vacancy_A": 5.2}]}, "tetragonal (P4₂/nmc)": {"search": "PET-MAD relaxed 19 starts, of which 19 kept this phase, and r²SCAN+rVV10 refined 3.", "r²SCAN+rVV10": {"a_b_c_A": [5.162, 4.985, 5.195], "angles_deg": [89.4, 90.1, 90.0], "volume_per_cation_site_A3": 33.42, "by_element": {"Gd": {"coordination": 7.4, "bond_A": 2.335, "bader_charge_e": 2.21}, "Hf": {"coordination": 6.6, "bond_A": 2.122, "bader_charge_e": 2.72}, "Zr": {"coordination": 6.9, "bond_A": 2.153, "bader_charge_e": 2.69}, "O": {"coordination": 3.5, "bond_A": 2.155, "bader_charge_e": -1.36}}, "mean_stress_in_the_plane_GPa": -5.2, "rms_shift_from_the_pure_phase_A": 0.34, "share_of_Hf_and_Zr_with_eight_bonds_of_those_that_vacancies_allow": 0.57}, "r²SCAN": {"a_b_c_A": [5.179, 4.996, 5.217], "angles_deg": [89.4, 90.2, 90.0]}, "PBEsol": {"a_b_c_A": [5.152, 4.979, 5.184], "angles_deg": [89.4, 90.1, 90.0]}, "LDA": {"a_b_c_A": [5.102, 4.943, 5.125], "angles_deg": [89.4, 89.9, 90.0]}, "gap_eV": {"r²SCAN+rVV10": 4.35, "r²SCAN": 4.34, "PBEsol": 3.85, "LDA": 3.89, "HSE06": 5.5}, "last_filled_and_first_empty_levels'_shifts_from_the_polar_phase_eV": {"HSE06": [0.06, 0.2]}, "note": "It's nearer to the cubic phase than to the tetragonal one, and that shift is from the cubic one.", "lowest_sites_found": [{"what": "anion vacancy", "bonded_sites": ["Hf", "Hf", "Zr", "Zr"], "nearest_dopant_A": 4.2, "nearest_vacancy_A": 5.7}, {"what": "anion vacancy", "bonded_sites": ["Gd", "Hf", "Hf", "Zr"], "nearest_dopant_A": 2.2, "nearest_vacancy_A": 5.7}]}, "best-oriented polar": {"search": "PET-MAD relaxed 18 starts, of which 18 kept this phase, and r²SCAN+rVV10 refined 1.", "r²SCAN+rVV10": {"a_b_c_A": [5.162, 4.985, 5.308], "angles_deg": [89.9, 90.2, 90.0], "volume_per_cation_site_A3": 34.15, "by_element": {"Gd": {"coordination": 6.8, "bond_A": 2.316, "bader_charge_e": 2.2}, "Hf": {"coordination": 6.5, "bond_A": 2.117, "bader_charge_e": 2.72}, "Zr": {"coordination": 6.5, "bond_A": 2.137, "bader_charge_e": 2.68}, "O": {"coordination": 3.3, "bond_A": 2.14, "bader_charge_e": -1.36}}, "mean_stress_in_the_plane_GPa": -2.7}, "r²SCAN": {"a_b_c_A": [5.179, 4.996, 5.324], "angles_deg": [89.9, 90.2, 90.0]}, "PBEsol": {"a_b_c_A": [5.152, 4.979, 5.298], "angles_deg": [89.9, 90.2, 90.0]}, "LDA": {"a_b_c_A": [5.102, 4.943, 5.248]}, "gap_eV": {"r²SCAN+rVV10": 4.18, "r²SCAN": 4.22, "PBEsol": 3.74, "LDA": 3.75, "HSE06": 5.31}, "last_filled_and_first_empty_levels'_shifts_from_the_polar_phase_eV": {"HSE06": [-0.09, -0.14]}}, "non-polar orthorhombic (Pbcn)": {"not_found": "It wasn't found without stress, so it wasn't tried as a film."}}, "r²SCAN+rVV10_structure_of_the_polar_phase": {"cell_A": [[10.324, 0.0, 0.0], [0.0, 9.971, 0.0], [0.038, 0.115, 10.419]], "fractional_positions": {"Gd": "0.0165 0.0028 0.9988; 0.2386 0.5162 0.2701; 0.4960 0.5095 0.5044; 0.4862 0.7477 0.7541", "Hf": "0.0167 0.0119 0.4911; 0.9816 0.2405 0.7481; 0.0066 0.5065 0.5068; 0.9816 0.7405 0.2484; 0.2652 0.2445 0.4973; 0.2386 0.7496 0.5149; 0.5046 0.2329 0.2577; 0.4897 0.2457 0.7569; 0.5183 0.5071 0.9941; 0.4896 0.7379 0.2324; 0.7409 0.0117 0.7525; 0.7690 0.2416 0.0006; 0.7697 0.2435 0.4964; 0.7692 0.7346 0.9942", "Zr": "0.9841 0.2435 0.2447; 0.0183 0.5068 0.0016; 0.9803 0.7399 0.7488; 0.2369 0.0126 0.2489; 0.2381 0.0111 0.7348; 0.2624 0.2304 0.9818; 0.2326 0.5087 0.7506; 0.2654 0.7374 0.0006; 0.5213 0.0089 0.0030; 0.5168 0.0172 0.5217; 0.7408 0.0032 0.2521; 0.7293 0.5077 0.2487; 0.7350 0.5099 0.7486; 0.7602 0.7380 0.4953", "O": "0.1421 0.1514 0.1228; 0.1218 0.1557 0.3721; 0.1305 0.1462 0.6164; 0.1280 0.1468 0.8578; 0.0794 0.4035 0.1752; 0.1770 0.4187 0.4601; 0.0633 0.4101 0.6894; 0.1875 0.4068 0.9343; 0.1262 0.6568 0.1255; 0.1027 0.6497 0.3855; 0.1199 0.6407 0.6306; 0.1168 0.6399 0.8763; 0.0703 0.9114 0.1925; 0.1815 0.9159 0.4187; 0.0847 0.8951 0.6525; 0.1937 0.8931 0.8938; 0.3865 0.1386 0.1287; 0.3773 0.0954 0.3821; 0.3841 0.1310 0.6277; 0.3730 0.0951 0.8717; 0.3907 0.3560 0.3671; 0.3279 0.3554 0.6623; 0.4298 0.3380 0.9278; 0.3874 0.6008 0.1257; 0.3667 0.6762 0.3831; 0.3565 0.6221 0.6314; 0.3658 0.5990 0.8829; 0.3224 0.8504 0.1755; 0.3496 0.8838 0.6136; 0.4391 0.8365 0.9541; 0.6416 0.1410 0.1287; 0.6239 0.1397 0.3818; 0.6344 0.1572 0.6250; 0.6210 0.1484 0.8784; 0.5589 0.4021 0.1670; 0.6684 0.3933 0.4128; 0.5678 0.4147 0.6953; 0.6846 0.4064 0.9300; 0.6319 0.6423 0.1196; 0.6146 0.6469 0.3629; 0.6342 0.6458 0.6210; 0.6277 0.6409 0.8786; 0.5672 0.9155 0.1851; 0.6508 0.8963 0.4313; 0.5716 0.9359 0.6930; 0.6861 0.9105 0.9310; 0.8811 0.1092 0.1315; 0.8684 0.1061 0.3770; 0.8859 0.1023 0.6236; 0.8652 0.1132 0.8712; 0.8191 0.3455 0.1736; 0.9306 0.3436 0.4225; 0.8198 0.3432 0.6680; 0.9383 0.3359 0.9291; 0.8817 0.6046 0.1243; 0.8613 0.6024 0.3748; 0.8778 0.6077 0.6246; 0.8709 0.5960 0.8739; 0.8180 0.8402 0.1693; 0.9187 0.8503 0.4185; 0.8180 0.8448 0.6739; 0.9268 0.8306 0.9147"}}, "notes_on_the_results": {"doubts": ["The cell that is listed as tetragonal is so only on average. It has distorted with the cell's own period, and only 57% of the Hf and Zr that could have eight bonds keep them. An undistorted tetragonal phase would lie higher."]}, "run_times": ["one phase's search with PET-MAD, and its r²SCAN+rVV10 relaxations in our DFT code, 3 runs (94 atoms): 1,445 to 1,863 s each on 4 vCPUs (AMD EPYC).", "one phase's search with PET-MAD, and its r²SCAN+rVV10 relaxations in our DFT code, 7 runs (94 atoms): 797 to 6,598 s each on 8 vCPUs (AMD EPYC).", "tighter r²SCAN+rVV10 relaxations of the phases in our DFT code, 6 runs (94 atoms): 61 to 133 s each on 8 vCPUs (AMD EPYC 9755, Intel Xeon).", "one phase's r²SCAN+rVV10 relaxations in our DFT code as a clamped film, with starts and steps from PET-MAD, 5 runs (94 atoms): 249 to 1,455 s each on 8 vCPUs (AMD EPYC, AMD EPYC 9755, Intel Xeon).", "r²SCAN+rVV10 single points in our DFT code, with a search for lower electronic states and Bader charges (94 atoms): 1,881 s on 8 vCPUs (AMD EPYC 9755).", "the phases, bands and saddle relaxed again in r²SCAN, in our DFT code, with steps from PET-MAD (94 atoms): 1,021 s on 8 vCPUs (AMD EPYC 9755).", "tighter r²SCAN relaxations of the phases in our DFT code (94 atoms): 370 s on 8 vCPUs (AMD EPYC 9755).", "r²SCAN single points in our DFT code, with a search for lower electronic states (94 atoms): 808 s on 8 vCPUs (AMD EPYC 9755).", "the phases, bands and saddle relaxed again in PBEsol, in our DFT code, with steps from PET-MAD (94 atoms): 1,102 s on 8 vCPUs (AMD EPYC 9755).", "tighter PBEsol relaxations of the phases in our DFT code (94 atoms): 293 s on 8 vCPUs (AMD EPYC 9755).", "PBEsol single points in our DFT code, with a search for lower electronic states (94 atoms): 442 s on 8 vCPUs (AMD EPYC 9755).", "the phases, bands and saddle relaxed again in LDA, in our DFT code, with steps from PET-MAD (94 atoms): 496 s on 8 vCPUs (AMD EPYC 9755).", "tighter LDA relaxations of the phases in our DFT code (94 atoms): 230 s on 8 vCPUs (AMD EPYC 9755).", "LDA single points in our DFT code, with a search for lower electronic states (94 atoms): 363 s on 8 vCPUs (AMD EPYC 9755).", "HSE06 single points in our DFT code, with a search for lower electronic states (94 atoms): 67 s on one H100."]}